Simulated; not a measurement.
{"formula": "Pa2O2Se", "space_group": "P-3m1", "property": "optical response and colour of a metal", "method": {"name": "r²SCAN", "program": "dft", "known_error": "In our tests on 21 metals, its reflectance near 633 nm missed the measured one by 4 percentage points in the median, but by 19 to 28 in copper, TiN and AuAl₂, and in an earlier test by 38 in VN."}, "notes": ["The spectrum is that of independent particles, without local fields or spin–orbit coupling. The free electrons' damping isn't calculated, but taken as 0.1 eV. The transitions between bands are smeared by 0.1 eV, and their lifetimes, which would smooth peaks and dips, are left out.", "A reflectance is a flat surface's at normal incidence, and the colour is that of its mirror reflection in daylight. They and ε are means over polarisations. The film is free-standing and has that mean ε, and the sunlight is AM1.5G. The sphere is far smaller than the wavelength, and a value for a range is a mean over photon energy. The dip is the lowest clear local minimum from 390 to 750 nm, and its place is only rough.", "The lowest plasmon is taken as the first energy at which ε₁ rises through zero with an ε₂ under 2, or under 5 if that zero is sharp. The strongest peak of energy loss can lie far higher. Over 8 eV ε₁ often grazes zero, so the plasmon can be many eV wide, and another zero could have counted. Its energy hasn't been tested against measurement.", "The remaining notes are on the crystal's structure and ground state.", "Few compounds of Pa have been made, so a missing competing phase is likelier than usual.", "A partly filled 5f shell has several states in r²SCAN, and a calculation can end in one that is up to 0.1 eV per atom above the lowest, with another gap and another ranking of the magnetic orders."], "caution": "Some of these results are doubtful; see the notes after them.", "values": {"unscreened_plasma_energy_of_free_electrons_eV": 1.84, "polarisation_of_plasmon_and_onset": "along c", "lowest_plasmon_eV": 10.66, "interband_onset_eV": null, "reflectance_percent": {"450 nm": 39, "550 nm": 36, "633 nm": 50, "650 nm": 51}, "permittivity_at_633_nm": {"ε1": -3.3, "ε2": 8.9}, "dip_in_reflectance": {"wavelength_nm": 510, "reflectance_percent": 35}, "interband_ε2": {"0.5 eV": 41, "0.75 eV": 29, "1 eV": 26, "1.25 eV": 21, "1.5 eV": 17, "2 eV": 8.0, "3 eV": 2.9, "5 eV": 6.3}, "plasmonic_quality_−ε1/ε2_at_633_nm": 0.37, "colour_CIELAB": {"L*": 68, "a*": 8, "b*": 5, "C*": 9}, "sunlight_absorbed_by_an_opaque_piece_percent": 52, "daylight_through_a_10_nm_film_percent": 51, "width_of_hyperbolic_range_eV": null, "absorption_of_a_small_sphere_in_water_um2_per_um3": {"400 to 700 nm": 32, "700 to 1350 nm": 8.2}, "mean_interband_ε2_from_800_to_2500_nm": 26}, "structure": {"cell": {"a": 3.892, "c": 6.825}, "sites": [["Pa", "2d", "1/3", "2/3", 0.2859], ["O", "2d", "1/3", "2/3", 0.6264], ["Se", "1a", 0, 0, 0]], "relaxed_in": "r²SCAN", "starting_structure": "a calculated one from the Alexandria database"}, "ground_state": {"method": "r²SCAN", "program": "dft", "energy_above_hull_meV_per_atom": 0, "magnetic_order": "antiferromagnetic"}, "notes_on_the_results": {"notes": ["The free electrons' plasma energy is 1.84 eV (1.8 across c and 1.9 along c). The plasmon is given for light polarised along c, where the crystal conducts best. That polarisation's ε₁ first rises through zero at 0.24 eV, but with an ε₂ of 95 that is too damped to count as a plasmon. The lowest zero that is sharp, or has little loss, is the plasmon at 10.66 eV. By axis, the lowest plasmons are: 2.91 eV (a zero at 0.65 eV is too damped) across c and none under 8 eV (a zero at 0.24 eV is too damped) along c.", "Up to 8 eV, the mean ε₂ of the transitions between bands has a local peak of 6.3 at 5.0 eV. For light polarised along c, the ε₂ of the transitions between bands is already over 1 at 0.3 eV, the lowest energy that is looked at, so no onset is given. A clear window, in which it stays under 1 just above the plasmon, is looked for only where the plasmon lies under 5 eV.", "At 633 nm, depending on the polarisation, the reflectance runs from 48 to 51%, a contrast of 3 points.", "Between 0.5 and 5 eV, a small sphere of it in water absorbs with its most prominent peak at 2.80 eV, where its cross-section for each volume is 57 μm² per μm³ and ε is −2.0 + 4.0i for the polarisation that absorbs most. The sphere's plasmon needs ε₁ near −3.5 and a small ε₂.", "From 0.65 eV to 1.32 eV, ε₁ is negative for one polarisation and positive for another, and that is the widest of several such stretches. But to count as hyperbolic it has to be larger in size than ε₂ in both, and no such range is 0.05 eV wide. Within that stretch it comes nearest at 0.91 eV, where ε is 7.8 + 26i across c and −11 + 31i along c.", "These are the figures of the magnetic order that is given, and can change much with that order. The plasma energy and colour can be far off if the moments are false. Correlation, which makes the electrons of a narrow f band heavier, is left out, so the real plasma energies are probably lower. Its magnetic order, with its orbitals, has less symmetry than the structure, and so adds to any difference between polarisations. Domains, or warmth, would average that part out. r²SCAN misplaces the f levels of Pa, so the transitions from or to them are unreliable.", "The order of its spins splits polarisations that the structure makes alike, so its contrast between polarisations and any hyperbolic range may owe something to that order, and aren't given as values.", "The remaining notes are on the crystal's structure and ground state.", "The ground state's moments on protactinium are the spins alone, without the orbital moments that spin–orbit coupling brings. The real moments on protactinium, and their order, may be quite different, or they may vanish.", "Only some starts reach its moments, and DFT often gives such a metal moments that the real one lacks, so this one's may not be real.", "r²SCAN puts the filled 5f levels of protactinium too high and the empty ones too low, which can close a gap. Such salts are usually insulators, so the real crystal may well have a gap.", "Spin–orbit coupling takes the ground state's density of states at the Fermi level from 0.71 to 1.28 per eV per atom. So large a change may come from a sharp peak, and is then unreliable.", "Spin–orbit coupling takes the ground state's largest spin moment from 0.33 to 0.08 μB."]}, "run_times": {"this_property": ["r²SCAN single point with independent-particle optics (10 atoms, 768 k-points, 101 empty bands, k·p interpolation between the k-points, spin-polarised): 2.0 h on 16 vCPUs (Intel Xeon)."]}}